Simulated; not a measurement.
{"material": "amorphous Ga₀.₇La₀.₃O₁.₅ on GaN", "family": "amorphous insulators on GaN and silicon carbide", "design": {"channel": "GaN", "host": "Ga", "guest": "La", "share": 0.3, "nitrogen": 0}, "what": "one cell of amorphous Ga₀.₇La₀.₃O₁.₅", "formula": "Ga31La13O66", "method": "Quenched from the melt with the learned potential PET-MAD, which also gave the vibrations, and relaxed with its cell in r²SCAN (our DFT code). The gap with vibrations is from one snapshot, so its difference from the gap at rest is noisy. A gap is at Γ. It passes over one filled level for every 20 anions, and up to as many empty ones that are spread over fewer than ten atoms. The optical permittivity is from r²SCAN in VASP.", "check_against_measurements": {"summary": "Barriers for holes were compared with 18 photoemission values from three groups, mostly of simple oxides on GaN. A change of insulator within one group's values was 0.63 eV off, against 1.03 eV for predicting no change, but among the metal oxides alone it was hardly better than predicting no change. Barriers for electrons failed the same check (1.6 eV off, no better than no change), and oxynitrides, the interface's own dipole and the other properties are unchecked.", "properties": {"barrier for holes": {"bar": "missed, with an error in a change of 0.63 eV, where 0.5 was allowed and predicting no change gives 1.03", "least_change_taken_as_resolved": "0.65 eV"}}, "failed": {"barrier for electrons": "an error in a change of 1.63 eV, against a bar of 0.50 and 1.60 for predicting no change"}}, "known_limit": "Against 12 measured cases on GaN and SiC, ten of this method's conduction edges were within about 0.8 eV, as often high as low. MgO's was about 3 eV too low, and that of an oxide of Al and Ti 1.5 eV too high. So a change in the barrier for electrons between insulators was no better than predicting none.", "caveats": ["By our own rule, a cell is partly crystallised if its cations' strongest Bragg peak is over half a perfect crystal's. Glassy ones have 0.15 to 0.4 of it, and some lie between.", "The hybrid's gaps of these glasses can miss those of real films by about 2 eV either way. Silica's is 9.9 eV against a measured 8.9 (Afanas'ev and Stesmans, 2000), and MgO's barriers on GaN are 2.3 eV for holes and 0.1 for electrons, against a measured 1.2 and 2.8 (Supardan and colleagues, 2019)."], "quench_ps": 13.8, "partly_crystallised": false, "density_g_cm3": 5.379, "optical_permittivity_zz": 3.593, "gap_ev": {"r2scan": 3.258, "hse06": 4.319, "dielectric_dependent_pbe0": 5.325, "dielectric_dependent_pbe0_with_vibrations": 5.123}, "cations": {"Ga": {"anions_around": 4.226, "median_bond_angstrom": 1.865}, "La": {"anions_around": 7.308, "median_bond_angstrom": 2.562}}, "largest_force_left_ev_angstrom": 0.036, "structure_from_learned_potential": {"lattice_angstrom": [[11.587, 0.0, 0.0], [0.0, 11.587, 0.0], [0.0, 0.0, 11.587]], "sites_fractional": [["La", 0.3671, 0.7747, 0.6514], ["O", 0.8632, 0.2035, 0.0318], ["O", 0.4279, 0.0759, 0.3277], ["Ga", 0.7298, 0.7155, 0.8735], ["Ga", 0.8844, 0.4085, 0.7176], ["La", 0.2447, 0.8204, 0.0636], ["O", 0.7799, 0.7506, 0.7281], ["Ga", 0.3253, 0.5455, 0.071], ["Ga", 0.3965, 0.93, 0.3738], ["O", 0.6768, 0.2387, 0.4552], ["Ga", 0.5966, 0.465, 0.9982], ["O", 0.9623, 0.3041, 0.6271], ["La", 0.5007, 0.2631, 0.3575], ["Ga", 0.8669, 0.9357, 0.3191], ["Ga", 0.4979, 0.6053, 0.4303], ["Ga", 0.7823, 0.2843, 0.3419], ["O", 0.4062, 0.869, 0.2272], ["La", 0.2736, 0.0272, 0.8393], ["Ga", 0.0422, 0.3336, 0.9373], ["O", 0.6517, 0.506, 0.1349], ["O", 0.1675, 0.2685, 0.0154], ["O", 0.4907, 0.9005, 0.5023], ["O", 0.8157, 0.6346, 0.5135], ["Ga", 0.0762, 0.4892, 0.197], ["O", 0.4327, 0.4569, 0.9964], ["O", 0.3895, 0.2524, 0.17], ["Ga", 0.8951, 0.6818, 0.6517], ["O", 0.208, 0.6255, 0.9968], ["O", 0.748, 0.4161, 0.6454], ["O", 0.2017, 0.6613, 0.7188], ["O", 0.6465, 0.5761, 0.8798], ["O", 0.0133, 0.465, 0.0501], ["O", 0.9708, 0.5422, 0.6768], ["La", 0.7963, 0.1482, 0.5745], ["La", 0.684, 0.8254, 0.5386], ["Ga", 0.5318, 0.5721, 0.7592], ["O", 0.6247, 0.8333, 0.8859], ["O", 0.4437, 0.6916, 0.821], ["O", 0.8194, 0.7622, 0.9986], ["O", 0.6475, 0.0174, 0.6409], ["Ga", 0.7773, 0.2751, 0.9176], ["O", 0.3944, 0.6289, 0.3055], ["O", 0.5918, 0.7203, 0.3606], ["O", 0.4364, 0.1388, 0.9078], ["La", 0.7482, 0.6002, 0.2588], ["Ga", 0.7265, 0.8571, 0.0961], ["O", 0.4127, 0.9029, 0.9652], ["O", 0.2363, 0.2082, 0.7044], ["La", 0.4315, 0.0627, 0.1168], ["O", 0.2713, 0.8436, 0.4376], ["Ga", 0.9665, 0.8267, 0.9564], ["O", 0.6726, 0.0095, 0.0712], ["O", 0.7809, 0.1571, 0.8015], ["Ga", 0.239, 0.2892, 0.1587], ["O", 0.909, 0.9741, 0.9276], ["O", 0.4317, 0.1673, 0.55], ["Ga", 0.11, 0.7863, 0.7584], ["O", 0.9991, 0.6894, 0.8671], ["O", 0.409, 0.681, 0.0794], ["O", 0.3295, 0.3484, 0.4466], ["O", 0.8152, 0.9596, 0.4664], ["O", 0.9867, 0.0646, 0.6683], ["O", 0.0078, 0.8634, 0.3523], ["Ga", 0.4903, 0.733, 0.2175], ["O", 0.0287, 0.8486, 0.103], ["O", 0.2386, 0.0287, 0.0537], ["O", 0.1809, 0.7248, 0.2281], ["O", 0.9753, 0.6063, 0.2519], ["O", 0.0674, 0.3842, 0.3185], ["Ga", 0.0768, 0.2058, 0.6755], ["Ga", 0.6917, 0.5232, 0.5489], ["Ga", 0.1335, 0.5229, 0.7088], ["Ga", 0.2863, 0.2328, 0.5505], ["O", 0.4603, 0.4366, 0.7403], ["O", 0.5913, 0.6347, 0.6175], ["Ga", 0.4951, 0.7653, 0.9586], ["La", 0.5993, 0.0253, 0.8516], ["O", 0.9132, 0.2036, 0.3978], ["Ga", 0.0259, 0.7582, 0.235], ["O", 0.0059, 0.7906, 0.6329], ["Ga", 0.494, 0.0333, 0.5969], ["O", 0.2344, 0.4559, 0.1717], ["O", 0.125, 0.448, 0.8478], ["O", 0.1431, 0.1802, 0.2364], ["Ga", 0.9229, 0.0819, 0.8183], ["La", 0.374, 0.3234, 0.8597], ["O", 0.1418, 0.171, 0.4983], ["Ga", 0.2583, 0.7002, 0.3606], ["O", 0.166, 0.5884, 0.4265], ["O", 0.2088, 0.8986, 0.6781], ["La", 0.9829, 0.4914, 0.4596], ["O", 0.5984, 0.484, 0.4246], ["O", 0.6006, 0.7614, 0.1031], ["O", 0.0414, 0.1896, 0.8473], ["O", 0.1715, 0.423, 0.5972], ["Ga", 0.7685, 0.1238, 0.1347], ["O", 0.123, 0.8759, 0.8902], ["O", 0.3751, 0.6032, 0.5317], ["O", 0.6903, 0.2246, 0.2254], ["Ga", 0.0727, 0.5719, 0.9453], ["Ga", 0.2721, 0.488, 0.4931], ["Ga", 0.0652, 0.2294, 0.3634], ["O", 0.8235, 0.4351, 0.3542], ["O", 0.8918, 0.3798, 0.8716], ["O", 0.7972, 0.8188, 0.2361], ["La", 0.0474, 0.0805, 0.0798], ["O", 0.6314, 0.3227, 0.9366], ["O", 0.8872, 0.0475, 0.2101], ["O", 0.4341, 0.968, 0.7289], ["La", 0.0877, 0.9414, 0.5223]]}, "structure_after_r2scan": {"lattice_angstrom": [[11.629, -0.117, -0.109], [-0.117, 11.426, 0.212], [-0.109, 0.212, 11.676]], "sites_fractional": [["La", 0.3622, 0.7756, 0.6517], ["O", 0.8758, 0.2091, 0.0281], ["O", 0.4393, 0.076, 0.3232], ["Ga", 0.7319, 0.7152, 0.875], ["Ga", 0.8843, 0.4034, 0.7131], ["La", 0.2484, 0.8185, 0.068], ["O", 0.7776, 0.7467, 0.7279], ["Ga", 0.3279, 0.5423, 0.0684], ["Ga", 0.3966, 0.9301, 0.3711], ["O", 0.673, 0.2329, 0.4462], ["Ga", 0.5946, 0.457, 0.0], ["O", 0.9632, 0.3061, 0.6224], ["La", 0.4957, 0.2706, 0.3581], ["Ga", 0.8686, 0.9345, 0.3187], ["Ga", 0.4971, 0.6074, 0.437], ["Ga", 0.78, 0.2832, 0.3366], ["O", 0.4052, 0.8703, 0.2256], ["La", 0.277, 0.0238, 0.8373], ["Ga", 0.0354, 0.3324, 0.9421], ["O", 0.6419, 0.5018, 0.1374], ["O", 0.16, 0.267, 0.0223], ["O", 0.4887, 0.8965, 0.503], ["O", 0.8137, 0.6329, 0.5152], ["Ga", 0.0768, 0.4955, 0.1972], ["O", 0.4306, 0.4541, 0.993], ["O", 0.3862, 0.2564, 0.1718], ["Ga", 0.8918, 0.6802, 0.6533], ["O", 0.2129, 0.6276, 0.9926], ["O", 0.7476, 0.4021, 0.6397], ["O", 0.199, 0.6633, 0.7237], ["O", 0.6486, 0.5717, 0.8809], ["O", 0.0133, 0.4666, 0.0519], ["O", 0.9708, 0.541, 0.6748], ["La", 0.7954, 0.1507, 0.5729], ["La", 0.6837, 0.8242, 0.5368], ["Ga", 0.5363, 0.5725, 0.7586], ["O", 0.6323, 0.8368, 0.8927], ["O", 0.4537, 0.6949, 0.8179], ["O", 0.8224, 0.7579, 0.0008], ["O", 0.648, 0.0169, 0.6395], ["Ga", 0.7796, 0.2765, 0.9156], ["O", 0.3922, 0.6335, 0.3123], ["O", 0.5942, 0.7217, 0.3614], ["O", 0.4327, 0.146, 0.9028], ["La", 0.7437, 0.6026, 0.2524], ["Ga", 0.7311, 0.8593, 0.0887], ["O", 0.4167, 0.9031, 0.9638], ["O", 0.2368, 0.1999, 0.7027], ["La", 0.4357, 0.0711, 0.1149], ["O", 0.2682, 0.8465, 0.4334], ["Ga", 0.9698, 0.825, 0.957], ["O", 0.6805, 0.0145, 0.0649], ["O", 0.7815, 0.1596, 0.8018], ["Ga", 0.2354, 0.2899, 0.1626], ["O", 0.9137, 0.9742, 0.93], ["O", 0.4267, 0.162, 0.5416], ["Ga", 0.1075, 0.7878, 0.7598], ["O", 0.9971, 0.6898, 0.8667], ["O", 0.4127, 0.679, 0.0817], ["O", 0.3262, 0.3517, 0.4502], ["O", 0.8191, 0.9567, 0.4639], ["O", 0.9833, 0.0651, 0.6702], ["O", 0.0104, 0.8627, 0.3512], ["Ga", 0.4912, 0.7352, 0.2197], ["O", 0.0341, 0.8485, 0.102], ["O", 0.2443, 0.0277, 0.0557], ["O", 0.1757, 0.7133, 0.2287], ["O", 0.9694, 0.6048, 0.2514], ["O", 0.0652, 0.3876, 0.3194], ["Ga", 0.077, 0.207, 0.6746], ["Ga", 0.691, 0.5157, 0.5456], ["Ga", 0.1306, 0.5223, 0.7115], ["Ga", 0.2848, 0.2285, 0.5505], ["O", 0.4582, 0.4376, 0.7416], ["O", 0.5935, 0.6279, 0.613], ["Ga", 0.4989, 0.7652, 0.9599], ["La", 0.596, 0.032, 0.8501], ["O", 0.9104, 0.2059, 0.3987], ["Ga", 0.0234, 0.7584, 0.236], ["O", 0.0024, 0.7925, 0.6348], ["Ga", 0.4956, 0.0304, 0.5928], ["O", 0.2334, 0.4567, 0.1717], ["O", 0.1257, 0.4475, 0.8533], ["O", 0.1421, 0.1779, 0.2432], ["Ga", 0.9236, 0.0844, 0.8183], ["La", 0.3553, 0.3303, 0.8552], ["O", 0.1377, 0.1712, 0.4995], ["Ga", 0.2561, 0.7005, 0.3628], ["O", 0.163, 0.5899, 0.437], ["O", 0.2067, 0.9012, 0.6755], ["La", 0.9782, 0.4912, 0.4577], ["O", 0.5897, 0.4805, 0.427], ["O", 0.6034, 0.7637, 0.1083], ["O", 0.0425, 0.1949, 0.8441], ["O", 0.1791, 0.4193, 0.6124], ["Ga", 0.777, 0.1282, 0.1313], ["O", 0.126, 0.8748, 0.8905], ["O", 0.3744, 0.6068, 0.5359], ["O", 0.6966, 0.2264, 0.2156], ["Ga", 0.0759, 0.572, 0.9446], ["Ga", 0.271, 0.488, 0.5025], ["Ga", 0.0616, 0.23, 0.3625], ["O", 0.815, 0.4373, 0.3581], ["O", 0.8918, 0.3848, 0.8675], ["O", 0.8034, 0.8193, 0.2305], ["La", 0.0529, 0.0769, 0.0813], ["O", 0.636, 0.3151, 0.9457], ["O", 0.8937, 0.0514, 0.2112], ["O", 0.4356, 0.9678, 0.7273], ["La", 0.083, 0.9444, 0.5211]]}, "run_times": ["r²SCAN and HSE06 on the channel's crystal in our DFT code (4 atoms): 11 s on 16 vCPUs (Intel Xeon).", "melt, quench and vibrations of the glass with PET-MAD, 6 runs (110 atoms): 2,266 to 2,457 s each on 4 vCPUs (AMD EPYC).", "r²SCAN relaxation of the glass in our DFT code, 6 runs (110 atoms): 172 to 294 s each on 16 vCPUs (AMD EPYC, Intel Xeon).", "levels of the glass in our DFT code, once with HSE06 and twice with dielectric-dependent PBE0, 6 runs (110 atoms): 344 to 837 s each on 16 vCPUs (AMD EPYC, Intel Xeon).", "melt and quench of the insulator on the channel with PET-MAD, 10 runs (292 atoms): 1,285 to 3,091 s each on 16 vCPUs (AMD EPYC).", "r²SCAN relaxation of the stack in our DFT code, 10 runs (382 atoms): 382 to 869 s each on 16 vCPUs (Intel Xeon)."]}